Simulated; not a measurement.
{"material": "amorphous Si₂Ta₂O₉ on monolayer MoS₂", "family": "amorphous insulators on monolayer channels", "design": {"channel": "MoS2", "host": "Si", "guest": "Ta", "share": 0.5, "nitrogen": 0}, "what": "one cell of amorphous Si₂Ta₂O₉", "formula": "Ta16O72Si16", "method": "Quenched from the melt with the learned potential PET-MAD, which also gave the vibrations, and relaxed with its cell in r²SCAN (our DFT code). The gap with vibrations is from one snapshot, so its difference from the gap at rest is noisy. A gap is at Γ. It passes over one filled level for every 20 anions, and up to as many empty ones that are spread over fewer than ten atoms. The optical permittivity is from r²SCAN in VASP.", "check_against_measurements": {"summary": "This method failed its check, against 20 barriers for holes by photoemission on MoS₂ and WS₂ of one or more layers. A change of insulator was 1.31 eV off (root mean square), where 0.5 was allowed and predicting no change gives 1.28. The values were 1.0 eV off, and the worst, one each of TiO₂ and ZnO, 2.5 eV. Three changes of channel on silica were 0.95 eV off, against 0.57. Six conduction edges by internal photoemission were from 0.4 eV too low to 1.4 eV too high. These figures are from before hydrogen was tethered to the anions in the melt. The channel's gap, which the barrier for electrons subtracts, is unchecked, as are the density, the permittivity and the bonds.", "properties": {}}, "caveats": ["By our own rule, a cell is partly crystallised if its cations' strongest Bragg peak is over half a perfect crystal's. Glassy ones have 0.15 to 0.4 of it, and some lie between.", "The hybrid's gaps of these glasses can miss those of real films by about 2 eV either way. Silica's is 9.9 eV against a measured 8.9 (Afanas'ev and Stesmans, 2000)."], "quench_ps": 13.8, "partly_crystallised": false, "density_g_cm3": 4.654, "optical_permittivity_zz": 2.95, "gap_ev": {"r2scan": 4.39, "hse06": 5.497, "dielectric_dependent_pbe0": 7.126, "dielectric_dependent_pbe0_with_vibrations": 6.764}, "cations": {"Si": {"anions_around": 4.0, "median_bond_angstrom": 1.624}, "Ta": {"anions_around": 5.5, "median_bond_angstrom": 1.935}}, "largest_force_left_ev_angstrom": 0.045, "structure_from_learned_potential": {"lattice_angstrom": [[11.727, 0.0, 0.0], [0.0, 11.727, 0.0], [0.0, 0.0, 11.727]], "sites_fractional": [["O", 0.1274, 0.7604, 0.0421], ["Si", 0.8528, 0.1553, 0.3335], ["Ta", 0.35, 0.4772, 0.7973], ["Si", 0.9531, 0.4456, 0.0102], ["O", 0.9745, 0.8276, 0.9005], ["O", 0.891, 0.394, 0.5431], ["O", 0.1639, 0.1061, 0.4597], ["Si", 0.8176, 0.0073, 0.135], ["Si", 0.131, 0.0878, 0.7399], ["O", 0.2226, 0.3611, 0.1192], ["O", 0.2455, 0.5401, 0.6895], ["O", 0.6367, 0.4257, 0.4932], ["Si", 0.8082, 0.0754, 0.8753], ["Ta", 0.2287, 0.2646, 0.9925], ["O", 0.5067, 0.7898, 0.9344], ["O", 0.6938, 0.8761, 0.3345], ["O", 0.8871, 0.7748, 0.3594], ["O", 0.4798, 0.9987, 0.9832], ["Ta", 0.1393, 0.6556, 0.6437], ["O", 0.0225, 0.3345, 0.9595], ["Ta", 0.5643, 0.9377, 0.8559], ["Si", 0.7857, 0.7982, 0.2662], ["O", 0.4577, 0.6285, 0.7708], ["O", 0.3622, 0.4761, 0.313], ["O", 0.2519, 0.7153, 0.5463], ["O", 0.8714, 0.9922, 0.7871], ["O", 0.9964, 0.6625, 0.2066], ["O", 0.8412, 0.0432, 0.007], ["O", 0.9914, 0.9442, 0.4931], ["Si", 0.7782, 0.5431, 0.835], ["O", 0.8355, 0.8709, 0.1592], ["O", 0.8581, 0.6263, 0.506], ["Ta", 0.5197, 0.6343, 0.947], ["O", 0.5606, 0.6114, 0.1035], ["O", 0.8453, 0.4662, 0.9287], ["O", 0.261, 0.1162, 0.7008], ["O", 0.2018, 0.5901, 0.1579], ["Si", 0.3636, 0.031, 0.6564], ["O", 0.3043, 0.9063, 0.6362], ["O", 0.3331, 0.1845, 0.3399], ["O", 0.2992, 0.8956, 0.4082], ["O", 0.0383, 0.1054, 0.6389], ["Ta", 0.8488, 0.8264, 0.7967], ["O", 0.4475, 0.57, 0.5441], ["O", 0.4599, 0.7891, 0.5232], ["O", 0.8412, 0.66, 0.8072], ["Si", 0.0354, 0.0758, 0.5037], ["O", 0.7662, 0.4695, 0.7179], ["O", 0.3926, 0.5375, 0.9507], ["Si", 0.3276, 0.8273, 0.5244], ["O", 0.5682, 0.8289, 0.7243], ["O", 0.9183, 0.4084, 0.1375], ["Ta", 0.481, 0.4649, 0.4423], ["O", 0.2527, 0.3608, 0.8654], ["O", 0.8056, 0.8343, 0.6312], ["O", 0.343, 0.0027, 0.1993], ["O", 0.7045, 0.457, 0.1886], ["O", 0.739, 0.0934, 0.384], ["O", 0.4612, 0.0188, 0.7527], ["Si", 0.0882, 0.647, 0.103], ["O", 0.1242, 0.9641, 0.7952], ["O", 0.1824, 0.1156, 0.037], ["O", 0.0961, 0.1818, 0.8373], ["O", 0.6531, 0.5694, 0.8869], ["O", 0.1063, 0.5263, 0.3511], ["Ta", 0.2221, 0.4602, 0.2505], ["Ta", 0.9246, 0.8012, 0.5323], ["Ta", 0.9743, 0.6137, 0.3608], ["Ta", 0.2357, 0.2603, 0.4566], ["O", 0.0406, 0.5289, 0.6234], ["O", 0.1785, 0.7219, 0.7947], ["Si", 0.0126, 0.3941, 0.6116], ["O", 0.7181, 0.8527, 0.8801], ["O", 0.6634, 0.6315, 0.604], ["Si", 0.6601, 0.0078, 0.3094], ["O", 0.8622, 0.203, 0.8576], ["Si", 0.8237, 0.4071, 0.2376], ["O", 0.4528, 0.393, 0.7327], ["O", 0.3984, 0.0727, 0.5285], ["O", 0.8643, 0.4946, 0.3362], ["Si", 0.9837, 0.2642, 0.8435], ["O", 0.1211, 0.3249, 0.559], ["O", 0.0348, 0.5555, 0.0128], ["Ta", 0.528, 0.7002, 0.6431], ["O", 0.3711, 0.3465, 0.4904], ["O", 0.817, 0.2815, 0.2915], ["O", 0.5617, 0.5568, 0.3274], ["O", 0.1668, 0.3262, 0.3348], ["O", 0.8965, 0.0809, 0.2239], ["O", 0.671, 0.0648, 0.8578], ["Ta", 0.3739, 0.0353, 0.3635], ["O", 0.5291, 0.0246, 0.3389], ["O", 0.372, 0.2006, 0.0054], ["O", 0.948, 0.1568, 0.4328], ["Ta", 0.7649, 0.5008, 0.5607], ["Ta", 0.1356, 0.8359, 0.8954], ["Si", 0.6357, 0.5766, 0.214], ["O", 0.9839, 0.3484, 0.7378], ["O", 0.2649, 0.9149, 0.9651], ["O", 0.6859, 0.0334, 0.1751], ["O", 0.0073, 0.7685, 0.67], ["O", 0.0541, 0.7006, 0.4777], ["O", 0.7299, 0.6785, 0.2299], ["Ta", 0.3336, 0.0355, 0.0445]]}, "structure_after_r2scan": {"lattice_angstrom": [[11.605, -0.136, 0.054], [-0.136, 11.847, -0.002], [0.054, -0.002, 11.67]], "sites_fractional": [["O", 0.1314, 0.7573, 0.0391], ["Si", 0.8519, 0.1583, 0.3345], ["Ta", 0.3491, 0.4792, 0.7957], ["Si", 0.9506, 0.4446, 0.01], ["O", 0.9712, 0.8245, 0.9036], ["O", 0.8882, 0.3931, 0.5432], ["O", 0.1649, 0.1077, 0.4598], ["Si", 0.825, 0.0086, 0.1357], ["Si", 0.1299, 0.0873, 0.7412], ["O", 0.2218, 0.3595, 0.1138], ["O", 0.2439, 0.5405, 0.6892], ["O", 0.6344, 0.4274, 0.4922], ["Si", 0.8116, 0.0703, 0.8757], ["Ta", 0.222, 0.2627, 0.9876], ["O", 0.5002, 0.79, 0.9378], ["O", 0.6967, 0.8736, 0.3334], ["O", 0.8911, 0.7736, 0.3598], ["O", 0.4766, 0.999, 0.9879], ["Ta", 0.1408, 0.6555, 0.6429], ["O", 0.018, 0.3333, 0.9599], ["Ta", 0.5607, 0.9353, 0.8609], ["Si", 0.7917, 0.7993, 0.2656], ["O", 0.4557, 0.6316, 0.7706], ["O", 0.3648, 0.4752, 0.3079], ["O", 0.2571, 0.7139, 0.5458], ["O", 0.8716, 0.987, 0.786], ["O", 0.9999, 0.6608, 0.2054], ["O", 0.8509, 0.0419, 0.0063], ["O", 0.9913, 0.9461, 0.4943], ["Si", 0.7752, 0.541, 0.8361], ["O", 0.8469, 0.8752, 0.1619], ["O", 0.8602, 0.627, 0.5082], ["Ta", 0.5174, 0.6355, 0.9489], ["O", 0.5615, 0.6135, 0.1045], ["O", 0.8415, 0.4654, 0.9301], ["O", 0.2629, 0.1131, 0.7029], ["O", 0.2056, 0.5873, 0.1533], ["Si", 0.3653, 0.0287, 0.6588], ["O", 0.3047, 0.9043, 0.6386], ["O", 0.3405, 0.1871, 0.3453], ["O", 0.2972, 0.8968, 0.4107], ["O", 0.0379, 0.1081, 0.6405], ["Ta", 0.8451, 0.8229, 0.7991], ["O", 0.4459, 0.5745, 0.5428], ["O", 0.4648, 0.7942, 0.5224], ["O", 0.8406, 0.6577, 0.8075], ["Si", 0.0339, 0.0776, 0.5047], ["O", 0.7637, 0.4677, 0.7187], ["O", 0.3902, 0.5367, 0.9517], ["Si", 0.3309, 0.8287, 0.5249], ["O", 0.569, 0.8294, 0.7264], ["O", 0.9163, 0.4097, 0.1392], ["Ta", 0.4809, 0.4697, 0.4417], ["O", 0.2488, 0.3626, 0.8628], ["O", 0.8056, 0.8295, 0.6321], ["O", 0.3341, 0.0089, 0.2016], ["O", 0.7019, 0.4585, 0.1915], ["O", 0.7371, 0.0913, 0.3824], ["O", 0.4615, 0.0166, 0.7567], ["Si", 0.0919, 0.6437, 0.1004], ["O", 0.1183, 0.9644, 0.7948], ["O", 0.1751, 0.1162, 0.0406], ["O", 0.0977, 0.1836, 0.8385], ["O", 0.6491, 0.568, 0.8874], ["O", 0.1063, 0.5231, 0.3474], ["Ta", 0.2236, 0.4581, 0.2457], ["Ta", 0.9271, 0.8004, 0.5331], ["Ta", 0.9776, 0.6136, 0.3606], ["Ta", 0.2349, 0.2634, 0.4539], ["O", 0.0387, 0.5295, 0.6215], ["O", 0.1802, 0.723, 0.7933], ["Si", 0.0109, 0.3952, 0.6102], ["O", 0.7161, 0.8479, 0.886], ["O", 0.6638, 0.6305, 0.6069], ["Si", 0.6608, 0.0027, 0.3072], ["O", 0.8624, 0.1982, 0.8528], ["Si", 0.8206, 0.4083, 0.2409], ["O", 0.4528, 0.3979, 0.7306], ["O", 0.4038, 0.0696, 0.531], ["O", 0.8611, 0.496, 0.34], ["Si", 0.9837, 0.2639, 0.8421], ["O", 0.1185, 0.3274, 0.5556], ["O", 0.0357, 0.5534, 0.0098], ["Ta", 0.5292, 0.7024, 0.6418], ["O", 0.3696, 0.3514, 0.4916], ["O", 0.8141, 0.2832, 0.295], ["O", 0.564, 0.5652, 0.3294], ["O", 0.1668, 0.3234, 0.3298], ["O", 0.8999, 0.0889, 0.2233], ["O", 0.6728, 0.0586, 0.8634], ["Ta", 0.3729, 0.0369, 0.3658], ["O", 0.5276, 0.0166, 0.3345], ["O", 0.3664, 0.1992, 0.9953], ["O", 0.9468, 0.1576, 0.435], ["Ta", 0.7646, 0.5011, 0.5611], ["Ta", 0.1335, 0.8354, 0.8936], ["Si", 0.6383, 0.5797, 0.2136], ["O", 0.9862, 0.3492, 0.7381], ["O", 0.2607, 0.9203, 0.9625], ["O", 0.6901, 0.0278, 0.1725], ["O", 0.0101, 0.7677, 0.6691], ["O", 0.0588, 0.7014, 0.4754], ["O", 0.737, 0.68, 0.2249], ["Ta", 0.3281, 0.0395, 0.0458]]}, "run_times": ["r²SCAN and HSE06 on the channel in our DFT code, 2 runs (3 to 12 atoms): 8 to 30 s each on 16 vCPUs (AMD EPYC, Intel Xeon).", "melt, quench and vibrations of the glass with PET-MAD, 6 runs (104 atoms): 1,718 to 2,191 s each on 4 vCPUs (AMD EPYC).", "r²SCAN relaxation of the glass in our DFT code, 6 runs (104 atoms): 182 to 539 s each on 16 vCPUs (AMD EPYC, Intel Xeon).", "levels of the glass in our DFT code, once with HSE06 and twice with dielectric-dependent PBE0, 6 runs (104 atoms): 229 to 577 s each on 16 vCPUs (AMD EPYC, Intel Xeon).", "melt and quench of the film with PET-MAD, 16 runs (129 atoms): 818 to 2,150 s each on 4 vCPUs (AMD EPYC, Intel Xeon).", "relaxation of the sheet on the film with PET-MAD and D3, 16 runs (165 atoms): 249 to 779 s each on 4 vCPUs (AMD EPYC, Intel Xeon).", "r²SCAN+rVV10 relaxation of the stack in our DFT code, 16 runs (165 atoms): 58 to 163 s each on 16 vCPUs (AMD EPYC, Intel Xeon)."]}